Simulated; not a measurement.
{"series": "Ions by the loss of F from InF3L (L neutral), in the gas", "what_changes": "the ligand L", "about": "These values are gathered from the members' own records, and the series may have further members that aren't given here. A pair of members is compared in the methods that have both. The methods disagree on it if two put it in opposite orders, each by more than any stated margin, and it's otherwise too close to tell if one is within that margin. Signs are counted likewise. A percentage is null where the mean size is within the margin. Agreement between methods doesn't show that they're right.", "quantities": [{"quantity": "the threshold at 0 K of dissociative attachment, with the electron on what is lost, in eV"}, {"quantity": "the threshold at 0 K of dissociative ionisation, in eV", "methods_and_checks": ["A threshold is the least energy that an electron has to bring for the parts at rest, with no barrier or resonance calculated, and a negative one means that the step gives out energy. Single points in PySCF, in a triple-zeta basis with diffuse functions (quadruple zeta for CCSD(T)), on ωB97X-D3(BJ) structures, with a shared spin–orbit shift and, unless the value is vertical, zero-point energy. A member may never have been made. Each ion has the lowest form that any start reached. Other isomers weren't searched for, and may lie lower. The check that follows covers only the members that are marked as within it. On 16 measured thresholds of dissociative ionisation (of halomethanes, three hydrides and three carbonyls), ωB97M-V is off by a mean of 0.25 eV (2.1%), which passes the limit of 3% that was set beforehand, as do its trends."], "members": [{"member": "e⁻ + InF3(C2H4) → InF2(C2H4)⁺ + F + 2 e⁻ (L = C2H4, ethylene)", "ωB97M-V": 12.39, "PBE0-D3(BJ)": 12.23, "r²SCAN-D4": 12.4, "B2GP-PLYP-D3(BJ)": 12.37, "CCSD(T)": 12.5}, {"member": "e⁻ + InF3(CO) → InF2(CO)⁺ + F + 2 e⁻ (L = CO, carbonyl)", "ωB97M-V": 12.83, "PBE0-D3(BJ)": 12.67, "r²SCAN-D4": 12.82, "B2GP-PLYP-D3(BJ)": 12.82, "CCSD(T)": 12.92}, {"member": "e⁻ + InF3(PMe3) → InF2(PMe3)⁺ + F + 2 e⁻ (L = PMe3, trimethylphosphine)", "ωB97M-V": 11.42, "PBE0-D3(BJ)": 11.23, "r²SCAN-D4": 11.39, "B2GP-PLYP-D3(BJ)": 11.39}, {"member": "e⁻ + InF3(NHMe2) → InF2(NHMe2)⁺ + F + 2 e⁻ (L = NHMe2, dimethylamine)", "ωB97M-V": 12.05, "PBE0-D3(BJ)": 11.89, "r²SCAN-D4": 12.06, "B2GP-PLYP-D3(BJ)": 12.03, "CCSD(T)": 12.13}, {"member": "e⁻ + InF3(py) → InF2(py)⁺ + F + 2 e⁻ (L = py, pyridine)", "ωB97M-V": 11.68, "PBE0-D3(BJ)": 11.52, "r²SCAN-D4": 11.69, "B2GP-PLYP-D3(BJ)": 11.66}, {"member": "e⁻ + InF3(NCMe) → InF2(NCMe)⁺ + F + 2 e⁻ (L = NCMe, acetonitrile)", "ωB97M-V": 11.89, "PBE0-D3(BJ)": 11.74, "r²SCAN-D4": 11.89, "B2GP-PLYP-D3(BJ)": 11.91, "CCSD(T)": 12.02}, {"member": "e⁻ + InF3(thf) → InF2(thf)⁺ + F + 2 e⁻ (L = thf, tetrahydrofuran)", "ωB97M-V": 11.96, "PBE0-D3(BJ)": 11.82, "r²SCAN-D4": 11.96, "B2GP-PLYP-D3(BJ)": 11.94}, {"member": "e⁻ + InF3(SMe2) → InF2(SMe2)⁺ + F + 2 e⁻ (L = SMe2, dimethyl sulfide)", "ωB97M-V": 11.95, "PBE0-D3(BJ)": 11.77, "r²SCAN-D4": 11.94, "B2GP-PLYP-D3(BJ)": 11.93, "CCSD(T)": 12.04}], "agreement": {"margin": 0.05, "all methods": {"on_each_member's_sign": {"agree": 8, "disagree": 0}, "on_each_pair's_order": {"agree": 25, "disagree": 0, "too_close_to_tell": 3}}, "PBE0-D3(BJ) against ωB97M-V": {"on_each_member's_sign": {"agree": 8, "disagree": 0}, "on_each_pair's_order": {"agree": 26, "disagree": 0, "too_close_to_tell": 2}, "mean_difference": -0.163, "mean_absolute_difference_as_percent_of_the_mean_size": 1.4, "mean_absolute_difference_in_changes_between_members_as_percent_of_their_mean_size": 3.6}, "r²SCAN-D4 against ωB97M-V": {"on_each_member's_sign": {"agree": 8, "disagree": 0}, "on_each_pair's_order": {"agree": 26, "disagree": 0, "too_close_to_tell": 2}, "mean_difference": -0.0025, "mean_absolute_difference_as_percent_of_the_mean_size": 0.1, "mean_absolute_difference_in_changes_between_members_as_percent_of_their_mean_size": 3.2}, "B2GP-PLYP-D3(BJ) against ωB97M-V": {"on_each_member's_sign": {"agree": 8, "disagree": 0}, "on_each_pair's_order": {"agree": 25, "disagree": 0, "too_close_to_tell": 3}, "mean_difference": -0.015, "mean_absolute_difference_as_percent_of_the_mean_size": 0.2, "mean_absolute_difference_in_changes_between_members_as_percent_of_their_mean_size": 2.9}, "CCSD(T) against ωB97M-V": {"on_each_member's_sign": {"agree": 5, "disagree": 0}, "on_each_pair's_order": {"agree": 9, "disagree": 0, "too_close_to_tell": 1}, "mean_difference": 0.1, "mean_absolute_difference_as_percent_of_the_mean_size": 0.8, "mean_absolute_difference_in_changes_between_members_as_percent_of_their_mean_size": 5.2}}}, {"quantity": "the threshold at 0 K of dissociative attachment, with the electron on what remains, in eV"}]}